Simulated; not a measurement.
{"subject": "A step of wet etching: the Si–O bond of Si(CH₃)(OH)₂–OSiH₃, attacked in water by H₃O⁺ (hydrolysis), with 1 further water molecule", "context": "The cluster is a free molecule that stands for one site of a low-k organosilicate, with no lattice to hold it. The etchant is met in acid baths. Clusters and etchants are crossed systematically, so this needn't be a workable etch, and one step's rate isn't a film's etch rate.", "cluster_smiles": "C[Si:1](O)(O)[O:2][SiH3]", "etchant_smiles": "[OH3+:3]", "numbered_atoms": "1 is the centre, 2 leaves it, and 3 or an atom like it attacks. Protons on N, O, S and halogens are free to move, so the names are of the starting forms.", "total_charge": 1, "method": {"search": "A learned potential (OrbMol-v2), with a correction for the solvent that we fitted to DFT, searched at random for the complexes, intermediates and saddles, with protons passing directly or by way of the other molecules. It kept only paths on which the named etchant breaks the named bond, though a water may bind the centre too, and which leave the cluster's other bonds whole. So an attack by another of the molecules, on another bond or on a capping group may be faster. Most of that search ran on a quicker network that we taught to copy the potential, which then refined the lowest. All structures are closed shells, so no path by way of radicals, or of the solid's own electrons and holes, was searched.", "structures_and_vibrations": "B3LYP-D4 in PySCF, in a C-PCM continuum of water with SMD's radii (but at least 2 Å for metals), then converged the lowest candidates, followed each saddle downhill to both its ends by relaxations in short steps, and gave the vibrations, by differences of its forces. Its basis is def2-SVP on H to F, and def2-TZVP on heavier atoms without the main groups' f functions, with diffuse functions on N, chalcogens and halogens. Every structure, vibration and energy here is from DFT or beyond. ", "energies": "Final energies are single points by PySCF, in the def2-TZVPD basis with density fitting, in SMD's continuum of water at 25 °C, with SMD18's radii for Br and I and at least 2 Å for each metal. Elements past Kr have def2's scalar-relativistic core potentials, and there is no other relativity, no spin–orbit coupling and no counterpoise correction. The second continuum is C-PCM, with 1.2 times the van der Waals radii (1.32 Å for H, and at least 2.4 Å for metals) and no surface tensions. The values in a vacuum are on the same structures. There most ions with two or more negative charges don't bind their last electrons, which only the basis holds in. CCSD(T) is a composite estimate of its basis limit in a vacuum, with ωB97M-V's solvation energy added: Hartree–Fock in quadruple zeta, MP2's correlation extrapolated from triple and quadruple zeta (both by PySCF), and Psi4's DLPNO-CCSD(T) less its local MP2 in triple zeta, with its normal cut-offs, but for a tight one on pairs and looser ones on triples. The bases are jun-cc-pV(n+d)Z for H, B to F and Al to Cl, cc-pwCVnZ for the d block, and aug-cc-pwCVnZ less its highest diffuse shell for the heavier p block, with core potentials from Cu on. The d block's outer cores and the heavier p block's d shells are correlated, and other cores are frozen. On 14 small reactions of ours, the local approximation was 0.014 eV (0.6% of their mean size) from canonical CCSD(T) on average, and at most 0.04 eV (3%), and bound every complex a little too weakly.", "charges_and_bond_orders": "Charges, Wiberg's bond orders (both in intrinsic atomic orbitals) and frontier levels are ωB97M-V's in SMD. Atoms are numbered by their lines in that point's own structure, and angles are in degrees.", "free_energies": "A free energy adds to each method's energy the zero-point and thermal terms of a rigid rotor and harmonic oscillator, with Grimme's free-rotor entropy for soft modes, at 1 mol/L. Each state is the lowest arrangement that was found for it, with no symmetry number or entropy of conformers, so values are for one bond. Changes of conformer and of hydrogen bonds, the moves of protons away from an intermediate's centre or within the reactants' and products' complexes, and a metal's uptake of water are all taken to be fast.", "barriers_and_rates": "The barrier is the largest rise in free energy along the path, from the separate reactants, their complex, or any intermediate that is reached before that rise's top. B3LYP-D4, with estimated thermal terms, judges which minima off the path are so reached. But where such a minimum seemed deep enough to raise the barrier, and its way in lay within about 30 kJ/mol of that top, ωB97M-V at 25 °C settles it for all methods. Every method's barrier is along the path that is lowest by ωB97M-V, which needn't be its own lowest. Rates are Eyring's, with no tunnelling or recrossing. The continuum is that of pure water at 25 °C at every temperature, which is a rough stand-in for a hot or concentrated bath, and its own entropy is counted in the energy. Bringing molecules together costs a gas's entropy here, so a barrier from the separate reactants probably grows too fast with temperature, by roughly 15 kJ/mol in 100 K, and these rates give no reliable activation energy."}, "known_errors": "These calculations missed their check against measurements, in every method. On 31 measured rates of molecules in water, ωB97M-V's barriers are 13 kJ/mol (17%) off on average, which is over a hundredfold in rate. It orders 49 of 53 clearly different pairs of molecules' rates rightly, but its differences are about as far off as the measured ones are large. Against 19 etch rates of Si, Ge and their compounds, each taken as one site's barrier, it's 27 kJ/mol (30%) off, and orders only 16 of 21 clear pairs rightly, so it doesn't predict selectivities. Its 22 activation energies are 30 kJ/mol (51%) too low on average. No molecule tested an oxidation, fluoride's attack on Si, or any bond of Si or Ge but Si–O, and nothing tested HfO₂, ZrO₂, a low-k film or any III–V compound but AlN. For Si–O bonds, ωB97M-V's barriers are 13 kJ/mol (19%) too high on average for four methylsiloxanes with H₃O⁺ and OH⁻, but 30 (30%) too low against six etch rates of silica. The continuum alone hydrates a small ion too weakly, so with few waters the separate reactants lie too high, by tens of kJ/mol where there are none, and the levels above them are too low. The barrier can still be much higher, with so little water to carry a proton or hydrate the group that leaves. Water's own path also runs in such a bath, so a barrier above water's doesn't mean that this etchant slows the step. In our own tests, three new searches in place of the one, with an earlier and less thorough way of following them up, moved 102 barriers by 4 kJ/mol (6%) on average, 13 of them by over 10, and by at most 26. Converging and vibrating the structures again in a triple-zeta basis on every atom moved 21 smaller cases' barriers by 1.2 kJ/mol (1.4%) on average, and by at most 4. The forces leave out the grid's response. Adding it, on a finer grid, moved 34 structures' free energies by 0.3 kJ/mol on average (0.4% of a typical barrier), and by at most 3.", "separate_reactants": {"about": "The zero of every level is the cluster alone at 1 mol/L, and the etchant together with its waters at 1 mol/L, each in the continuum.", "cluster": {"centre": "Si2", "centre's_charge": 1.86, "centre's_neighbours": [{"atoms": "Si2–O5", "group": "O(Si), which leaves", "length_ang": 1.635, "bond_order": 0.72, "charge": -1.02, "hydrogen_bonds_accepted": 0}, {"atoms": "Si2–C1", "group": "CH₃", "length_ang": 1.839, "bond_order": 0.8, "charge": -0.94, "angle_from_the_leaving_atom": 112}, {"atoms": "Si2–O3", "group": "OH", "length_ang": 1.648, "bond_order": 0.75, "charge": -0.91, "hydrogen_bonds_accepted": 0, "angle_from_the_leaving_atom": 110}, {"atoms": "Si2–O4", "group": "OH", "length_ang": 1.653, "bond_order": 0.74, "charge": -0.92, "hydrogen_bonds_accepted": 0, "angle_from_the_leaving_atom": 104}], "highest_filled_eV": -10.98, "lowest_empty_eV": 0.73}, "etchant_with_its_waters": {"molecules": "H₃O⁺ + H₂O", "highest_filled_eV": -13.067}}, "mechanism": "associative: the centre takes a new group, and the bond breaks afterwards", "lowest_path_found": [{"point": "the reactants' complex", "molecules": "Si₂CH₈O₃ + H₃O⁺ + H₂O", "free_energy_at_25_C_kJ_per_mol": {"ωB97M-V": 21.5, "PBE0-D3(BJ)": 15.3, "r²SCAN-D4": 18.5, "LC-ωPBE-D3(BJ)": 21.1, "CCSD(T)": 22.6, "ωB97M-V in C-PCM": 18.1}, "energy_without_thermal_terms_by_ωB97M-V_kJ_per_mol": -37.3, "centre": "Si2", "centre's_charge": 1.86, "centre's_neighbours": [{"atoms": "Si2–O5", "group": "O(Si), which leaves", "length_ang": 1.625, "bond_order": 0.75, "charge": -1.01, "hydrogen_bonds_accepted": 0}, {"atoms": "Si2–C1", "group": "CH₃", "length_ang": 1.833, "bond_order": 0.83, "charge": -0.94, "angle_from_the_leaving_atom": 112}, {"atoms": "Si2–O3", "group": "OH", "length_ang": 1.654, "bond_order": 0.73, "charge": -0.88, "hydrogen_bonds_accepted": 1, "angle_from_the_leaving_atom": 105}, {"atoms": "Si2–O4", "group": "OH", "length_ang": 1.672, "bond_order": 0.69, "charge": -0.86, "hydrogen_bonds_accepted": 1, "angle_from_the_leaving_atom": 109}]}, {"point": "saddle 1", "what": "Between the two ends of its descents, Si2–O8 forms and H19 moves from O7 to O5.", "unstable_mode_per_cm": "134i", "that_mode_mostly_changes": ["Si2–O8"], "free_energy_at_25_C_kJ_per_mol": {"ωB97M-V": 74.2, "PBE0-D3(BJ)": 78.4, "r²SCAN-D4": 79.5, "LC-ωPBE-D3(BJ)": 77.4, "CCSD(T)": 77.1, "ωB97M-V in C-PCM": 62.4}, "energy_without_thermal_terms_by_ωB97M-V_kJ_per_mol": 22.3, "centre": "Si2", "centre's_charge": 1.81, "centre's_neighbours": [{"atoms": "Si2–O5", "group": "OH(Si), which leaves", "length_ang": 1.795, "bond_order": 0.49, "charge": -0.85, "hydrogen_bonds_accepted": 0}, {"atoms": "Si2–C1", "group": "CH₃", "length_ang": 1.844, "bond_order": 0.83, "charge": -0.93, "angle_from_the_leaving_atom": 101}, {"atoms": "Si2–O3", "group": "OH", "length_ang": 1.643, "bond_order": 0.77, "charge": -0.9, "hydrogen_bonds_accepted": 0, "angle_from_the_leaving_atom": 99}, {"atoms": "Si2–O4", "group": "OH", "length_ang": 1.642, "bond_order": 0.76, "charge": -0.89, "hydrogen_bonds_accepted": 0, "angle_from_the_leaving_atom": 91}, {"atoms": "Si2–O8", "group": "OH₂", "length_ang": 2.309, "bond_order": 0.2, "charge": -0.72, "hydrogen_bonds_accepted": 0, "angle_from_the_leaving_atom": 172}], "other_changing_bonds": [{"atoms": "O5–H19", "length_ang": 1.086, "bond_order": 0.55}, {"atoms": "O7–H19", "length_ang": 1.375, "bond_order": 0.28}]}, {"point": "intermediate 1", "what": "an adduct", "molecules": "Si₂CH₁₁O₄⁺ + H₂O", "free_energy_at_25_C_kJ_per_mol": {"ωB97M-V": 74.0, "PBE0-D3(BJ)": 79.0, "r²SCAN-D4": 80.7, "LC-ωPBE-D3(BJ)": 76.8, "CCSD(T)": 75.7, "ωB97M-V in C-PCM": 63.7}, "energy_without_thermal_terms_by_ωB97M-V_kJ_per_mol": 16.4, "centre": "Si2", "centre's_charge": 1.8, "centre's_neighbours": [{"atoms": "Si2–O5", "group": "OH(Si), which leaves", "length_ang": 1.86, "bond_order": 0.42, "charge": -0.84, "hydrogen_bonds_accepted": 0}, {"atoms": "Si2–C1", "group": "CH₃", "length_ang": 1.85, "bond_order": 0.81, "charge": -0.93, "angle_from_the_leaving_atom": 95}, {"atoms": "Si2–O3", "group": "OH", "length_ang": 1.65, "bond_order": 0.74, "charge": -0.89, "hydrogen_bonds_accepted": 0, "angle_from_the_leaving_atom": 88}, {"atoms": "Si2–O4", "group": "OH", "length_ang": 1.651, "bond_order": 0.76, "charge": -0.9, "hydrogen_bonds_accepted": 0, "angle_from_the_leaving_atom": 94}, {"atoms": "Si2–O8", "group": "OH₂", "length_ang": 2.038, "bond_order": 0.32, "charge": -0.68, "hydrogen_bonds_accepted": 0, "angle_from_the_leaving_atom": 175}]}, {"point": "saddle 2", "what": "Between the two ends of its descents, Si2–O5 breaks and H20 moves from O8 to O7.", "unstable_mode_per_cm": "110i", "that_mode_mostly_changes": ["Si2–O5"], "free_energy_at_25_C_kJ_per_mol": {"ωB97M-V": 77.6, "PBE0-D3(BJ)": 82.4, "r²SCAN-D4": 84.5, "LC-ωPBE-D3(BJ)": 81.0, "CCSD(T)": 81.3, "ωB97M-V in C-PCM": 66.9}, "energy_without_thermal_terms_by_ωB97M-V_kJ_per_mol": 22.2, "centre": "Si2", "centre's_charge": 1.82, "centre's_neighbours": [{"atoms": "Si2–O5", "group": "OH(Si), which leaves", "length_ang": 2.248, "bond_order": 0.21, "charge": -0.84, "hydrogen_bonds_accepted": 0}, {"atoms": "Si2–C1", "group": "CH₃", "length_ang": 1.843, "bond_order": 0.82, "charge": -0.93, "angle_from_the_leaving_atom": 86}, {"atoms": "Si2–O3", "group": "OH", "length_ang": 1.645, "bond_order": 0.75, "charge": -0.89, "hydrogen_bonds_accepted": 0, "angle_from_the_leaving_atom": 80}, {"atoms": "Si2–O4", "group": "OH", "length_ang": 1.643, "bond_order": 0.77, "charge": -0.9, "hydrogen_bonds_accepted": 0, "angle_from_the_leaving_atom": 85}, {"atoms": "Si2–O8", "group": "OH₂", "length_ang": 1.803, "bond_order": 0.49, "charge": -0.7, "hydrogen_bonds_accepted": 0, "angle_from_the_leaving_atom": 175}], "other_changing_bonds": [{"atoms": "O7–H20", "length_ang": 1.455, "bond_order": 0.23}, {"atoms": "O8–H20", "length_ang": 1.05, "bond_order": 0.6}]}, {"point": "the products' complex", "molecules": "SiCH₆O₃ + SiH₄O + H₃O⁺", "free_energy_at_25_C_kJ_per_mol": {"ωB97M-V": 43.9, "PBE0-D3(BJ)": 38.4, "r²SCAN-D4": 41.6, "LC-ωPBE-D3(BJ)": 45.3, "CCSD(T)": 43.1, "ωB97M-V in C-PCM": 38.9}, "energy_without_thermal_terms_by_ωB97M-V_kJ_per_mol": -12.2, "centre": "Si2", "centre's_charge": 1.87, "centre's_neighbours": [{"atoms": "Si2–O5", "group": "OH(Si), which leaves", "length_ang": 3.897, "bond_order": 0, "charge": -0.86, "hydrogen_bonds_accepted": 1}, {"atoms": "Si2–C1", "group": "CH₃", "length_ang": 1.835, "bond_order": 0.82, "charge": -0.95}, {"atoms": "Si2–O3", "group": "OH", "length_ang": 1.667, "bond_order": 0.69, "charge": -0.85, "hydrogen_bonds_accepted": 1}, {"atoms": "Si2–O4", "group": "OH", "length_ang": 1.64, "bond_order": 0.78, "charge": -0.91, "hydrogen_bonds_accepted": 0}, {"atoms": "Si2–O7", "group": "OH", "length_ang": 1.656, "bond_order": 0.72, "charge": -0.87, "hydrogen_bonds_accepted": 1}], "imaginary_modes_counted_as_real_per_cm": ["25i"]}], "barrier": {"at_25_C_kJ_per_mol": {"ωB97M-V": 77.6, "PBE0-D3(BJ)": 82.4, "r²SCAN-D4": 84.5, "LC-ωPBE-D3(BJ)": 81.0, "CCSD(T)": 81.3, "ωB97M-V in C-PCM": 66.9}, "range_over_the_methods_kJ_per_mol": 17.6, "that_range_as_percent_of_ωB97M-V's_barrier": 23, "by_ωB97M-V_it_runs": "from the separate reactants to saddle 2", "its_parts_by_ωB97M-V_kJ_per_mol": {"energy_in_a_vacuum": -71.1, "the_continuum": 93.2, "zero_point_energy": 11.6, "thermal_enthalpy": 0.0, "minus_T_times_entropy": 43.9}, "the_same_rise_by_the_structures'_B3LYP-D4_kJ_per_mol": 89.6}, "rates": [{"celsius": 25, "barrier_by_ωB97M-V_kJ_per_mol": 77.6, "log10_of_the_rate_per_second_with_1_mol_per_L_of_etchant": {"ωB97M-V": -0.8, "PBE0-D3(BJ)": -1.7, "r²SCAN-D4": -2.0, "LC-ωPBE-D3(BJ)": -1.4, "CCSD(T)": -1.4, "ωB97M-V in C-PCM": 1.1}, "log10_of_the_dilute_rate_constant_from_the_separate_reactants_by_ωB97M-V_L_per_mol_s": -0.8}, {"celsius": 80, "barrier_by_ωB97M-V_kJ_per_mol": 86.0, "log10_of_the_rate_per_second_with_1_mol_per_L_of_etchant": {"ωB97M-V": 0.1, "PBE0-D3(BJ)": -0.6, "r²SCAN-D4": -0.9, "LC-ωPBE-D3(BJ)": -0.3, "CCSD(T)": -0.4, "ωB97M-V in C-PCM": 1.7}}, {"celsius": 160, "barrier_by_ωB97M-V_kJ_per_mol": 98.0, "log10_of_the_rate_per_second_with_1_mol_per_L_of_etchant": {"ωB97M-V": 1.1, "PBE0-D3(BJ)": 0.6, "r²SCAN-D4": 0.3, "LC-ωPBE-D3(BJ)": 0.7, "CCSD(T)": 0.7, "ωB97M-V in C-PCM": 2.4}}], "net_reaction": {"about": "That bond's reaction with the neutral reagent, between separate molecules in the continuum with no explicit water, each at 1 mol/L but for water, which is pure. Against eight measured equilibria, ωB97M-V's net reactions are 28 kJ/mol (109%) too favourable for the four in which HF replaces a borate's OH, and 6 (47%) off on average for the rest.", "smiles": "C[Si](O)(O)O[SiH3] + O >> C[Si](O)(O)O + O[SiH3]", "free_energy_at_25_C_kJ_per_mol": {"ωB97M-V": 4.8, "PBE0-D3(BJ)": 5.0, "r²SCAN-D4": 4.0, "LC-ωPBE-D3(BJ)": 6.6, "CCSD(T)": 6.9, "ωB97M-V in C-PCM": 5.6}, "energy_without_thermal_terms_by_ωB97M-V_kJ_per_mol": 19.6}, "starts_in_the_search": 10626, "series": ["Si–OSiH₃, with OH or CH₃ on the centre, in which what changes is the number of CH₃ groups on the centre", "Si(OH)₂R–OSiH₃, in which what changes is the group R on the centre", "Si(CH₃)(OH)₂–OSiH₃ with each etchant"], "structures_ang": {"the separate cluster": ["C -0.397 -0.706 -1.971", "Si 0.187 -0.639 -0.228", "O 1.637 -1.423 -0.179", "O -0.876 -1.294 0.856", "O 0.368 0.902 0.288", "Si 0.000 2.008 1.450", "H -0.552 -1.749 -2.290", "H -1.351 -0.166 -2.078", "H 0.341 -0.245 -2.646", "H 2.095 -1.509 0.671", "H -1.137 -2.221 0.750", "H 0.542 1.575 2.761", "H 0.614 3.298 1.059", "H -1.471 2.168 1.558"], "the reactants' complex": ["C -2.783 0.411 1.153", "Si -1.083 0.221 0.494", "O 0.066 1.127 1.266", "O -0.979 0.715 -1.100", "O -0.551 -1.310 0.606", "Si 0.658 -2.392 0.303", "O 2.561 1.136 0.020", "O 1.390 0.942 -2.155", "H -3.096 1.467 1.120", "H -2.832 0.063 2.197", "H -3.496 -0.180 0.555", "H -0.122 2.060 1.457", "H -1.668 0.440 -1.727", "H 1.066 -2.303 -1.119", "H 0.138 -3.746 0.600", "H 1.822 -2.094 1.172", "H 1.626 0.119 -2.624", "H 3.096 0.359 0.252", "H 1.780 1.118 0.623", "H 0.428 0.846 -1.838", "H 1.980 1.000 -1.256"], "saddle 1": ["C -1.725 -0.663 -0.524", "Si -0.520 0.237 0.542", "O -0.006 -0.559 1.885", "O -0.429 1.876 0.513", "O 0.979 0.107 -0.436", "Si 2.044 1.362 -0.917", "O 1.504 -2.200 -1.111", "O -2.313 0.662 1.933", "H -2.261 -1.428 0.057", "H -1.216 -1.153 -1.367", "H -2.469 0.040 -0.931", "H 0.950 -0.663 2.009", "H -1.040 2.379 1.070", "H 1.332 2.273 -1.830", "H 2.544 2.048 0.288", "H 3.127 0.639 -1.615", "H 2.390 -2.476 -0.819", "H 1.498 -2.313 -2.076", "H 1.238 -0.899 -0.754", "H -3.176 0.781 1.502", "H -2.449 -0.049 2.581"], "intermediate 1": ["C 0.412 1.862 -0.247", "Si -0.790 0.463 -0.112", "O -1.294 -0.332 -1.467", "O -1.508 0.107 1.332", "O 0.521 -0.844 0.071", "Si 0.801 -2.200 -0.926", "O 2.056 -0.452 2.020", "O -2.344 1.772 -0.273", "H 0.985 1.941 0.690", "H -0.063 2.833 -0.443", "H 1.128 1.648 -1.056", "H -2.082 -0.029 -1.939", "H -1.176 -0.674 1.798", "H 1.138 -1.746 -2.287", "H -0.386 -3.074 -0.905", "H 1.958 -2.865 -0.290", "H 2.116 -1.229 2.601", "H 1.184 -0.701 0.871", "H 2.970 -0.264 1.749", "H -3.244 1.428 -0.135", "H -2.382 2.355 -1.051"], "saddle 2": ["C -1.178 -0.912 0.793", "Si 0.397 -0.023 0.437", "O 0.582 0.574 -1.085", "O 1.311 0.638 1.631", "O -0.817 1.863 0.607", "Si -0.963 3.026 -0.610", "O 1.014 -3.432 -1.124", "O 1.496 -1.448 0.328", "H -1.526 -0.675 1.811", "H -1.045 -2.001 0.720", "H -1.961 -0.603 0.085", "H 1.364 0.315 -1.595", "H 1.077 1.537 1.906", "H 0.384 3.532 -0.934", "H -1.802 4.108 -0.044", "H -1.620 2.444 -1.798", "H 0.527 -3.182 -1.927", "H 0.445 -4.074 -0.669", "H -1.429 1.912 1.360", "H 1.286 -2.276 -0.283", "H 2.459 -1.322 0.391"], "the products' complex": ["C 3.142 1.056 0.556", "Si 1.418 0.536 0.909", "O 0.294 1.708 0.534", "O 1.327 0.140 2.497", "O -1.573 -0.990 -1.070", "Si -2.508 -2.374 -1.073", "O 0.880 -0.696 -0.060", "O -1.914 1.465 -0.753", "H 3.250 1.345 -0.500", "H 3.845 0.235 0.769", "H 3.420 1.917 1.185", "H 0.354 2.565 0.987", "H 0.484 -0.161 2.872", "H -3.828 -1.957 -1.592", "H -1.894 -3.394 -1.955", "H -2.632 -2.915 0.301", "H -1.882 1.951 -1.598", "H -1.896 0.442 -0.958", "H 1.398 -1.515 -0.096", "H -1.037 1.638 -0.252", "H -0.647 -0.995 -0.702"]}, "run_times": ["search by a learned potential (OrbMol-v2) plus a model of solvation, 3 runs (11 to 21 atoms): 84 to 1,147 s each on 16 vCPUs (AMD EPYC, Intel Xeon).", "convergence of saddles, with the descents to their ends, by B3LYP-D4 in C-PCM water, in PySCF, 2 runs (21 atoms): 421 to 464 s each on 8 vCPUs (AMD EPYC, Intel Xeon).", "relaxation of the lowest candidates by B3LYP-D4 in C-PCM water, in PySCF, 3 runs (21 atoms): 251 to 410 s each on 8 vCPUs (AMD EPYC, Intel Xeon).", "vibrations by B3LYP-D4 in C-PCM water, in PySCF, 5 runs (21 atoms): 264 to 739 s each on 16 vCPUs (AMD EPYC).", "relaxation of the lowest candidates by B3LYP-D4 in C-PCM water, in PySCF, 5 runs (3 to 14 atoms): 15 to 193 s each on 4 vCPUs (AMD EPYC).", "vibrations by B3LYP-D4 in C-PCM water, in PySCF, 5 runs (3 to 14 atoms): 7 to 393 s each on 4 vCPUs (AMD EPYC).", "search by a learned potential (OrbMol-v2) plus a model of solvation, 3 runs (3 to 7 atoms): 10 to 29 s each on 4 vCPUs (AMD EPYC).", "def2-TZVPD single points in PySCF, in four functionals in SMD water, and in ωB97M-V also in C-PCM and a vacuum, 10 runs (3 to 21 atoms): 18 to 519 s each on 4 vCPUs (AMD EPYC, Intel Xeon)."]}